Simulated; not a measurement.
{"formula": "VPd2Pt8", "space_group": "C2/m", "property": "magnetic moments under pressure", "method": {"name": "r²SCAN, from cells of slightly less and more volume with the shape and atoms relaxed, at 0 K", "program": "dft", "known_error": "In our tests of r²SCAN on three strongly magnetic metals, the net moment's fall with pressure was within 12% of the measured one in two of them, but three times too small in YFe₂, and in 29 crystals whose d ln m/d ln V was 1 or more, another meta-GGA found no magnetic order in half, and typically differed by a factor of two in the rest."}, "notes": ["The values leave out spin–orbit coupling."], "caution": "The crystal's structure or ground state is in some doubt; see the notes after the results.", "values": {"log_moment_slope_with_log_volume": null, "hydrostatic_bulk_modulus_GPa": 241}, "structure": {"cell": {"a": 14.123, "b": 3.893, "c": 6.215, "beta": 105.34}, "sites": [["V", "2a", 0, 0, 0], ["Pd", "4i", 0.276, 0, 0.3681], ["Pt", "4i", 0.0887, 0, 0.4371], ["Pt", "4i", 0.1791, 0, 0.9111], ["Pt", "4i", 0.3685, 0, 0.8286], ["Pt", "4i", 0.4554, 0, 0.269]], "relaxed_in": "r²SCAN", "starting_structure": "a calculated one from the Alexandria database"}, "ground_state": {"method": "r²SCAN", "program": "dft", "energy_above_hull_meV_per_atom": 4, "magnetic_order": "ferrimagnetic", "kind_of_order_is_decided_in_this_method": false}, "notes_on_the_results": {"notes": ["With 2% less and more volume (steps of 0.02 in ln V), and the shape and atoms relaxed, in the same magnetic order, the pressure changes by +5.09 and −4.57 GPa, which is a bulk modulus of 241 GPa. Each 1% of volume changes a by 0.35%, b by 0.30% and c by 0.34%, and the angles too.", "The moments are lost when squeezed, so no slope is given. From the squeezed cell to the stretched one, the integral of the spin density's size is 0.000, 0.136 and 0.190 μB per atom.", "The remaining notes are on the crystal's structure and ground state.", "The magnetic order is undecided, since the lowest states are too close to rank with confidence. DFT often gives a metal weak moments that the real one lacks, so this one's may not be real."]}, "run_times": {"this_property": ["r²SCAN relaxation in a fixed cell, 11 runs (11 atoms, 600 k-points, spin-polarised): from 52 s to 3.3 min (both of those: 3 steps) on 16 vCPUs, summing to 23 min."]}}